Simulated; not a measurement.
{"formula": "Th2Pd", "space_group": "I4/mcm", "property": "electron–phonon coupling and superconductivity", "method": {"name": "Harmonic phonons and their coupling to the electrons by linear response in PBEsol, with spin–orbit coupling, and then the isotropic Eliashberg equations, with an assumed μ* of 0.13, the conventional value (arXiv:cond-mat/9604124), which we take at the phonons' root mean square energy", "program": "dft", "known_error": "In our tests on 11 heavy superconductors it gave 0.4 to 3.4 times the measured transition temperatures, and typically 0.8 times."}, "notes": ["The mesh of phonons stands for a supercell 12 Å wide. The electrons' smearing of 0.4 eV, with which the phonons were calculated, can hide a weak charge-density wave. For the sums over the Fermi surface, the phonons and their coupling were interpolated onto a much denser mesh.", "Spin fluctuations are left out, and if they are strong here they would lower the transition, or remove it.", "Our own script gets the gap at 0 K, which is Δ and not 2Δ, from the isotropic transition by Mitrović's fit, the coherence length from that gap, and the penetration depth from λ and the plasma energy, as means over directions for a crystal without defects.", "It's in PBEsol since we don't run r²SCAN's linear response with spin–orbit coupling."], "caution": "Some of these results are doubtful; see the notes after them.", "values": {"electron_phonon_coupling_lambda": 0.66, "lambda_by_the_element_that_moves": {"Th": 0.51, "Pd": 0.15}, "three_lowest_branches_share_of_lambda_percent": 25, "most_strongly_coupled_share_of_the_zone_that_gives_half_of_lambda_percent": 45, "superconducting_temperature_K": 2.0, "superconducting_temperature_at_other_mu_star_K": {"0.10": 2.9, "0.16": 1.4}, "superconducting_temperature_anisotropic_K": 2.1, "superconducting_temperature_by_mcmillans_formula_K": 2.2, "superconducting_temperature_by_allen_and_dynes_formula_K": 2.3, "superconducting_gap_meV": 0.32, "gap_spread_percent": 24, "london_penetration_depth_nm": 77, "coherence_length_nm": 120, "sommerfeld_coefficient_with_phonon_enhancement_mJ_per_K2_per_mol_of_formula_units": 14, "states_of_both_spins_at_fermi_level_per_eV_per_atom": 1.16, "plasma_energy_eV": 3.3, "root_mean_square_fermi_speed_1e6_m_per_s": 0.3, "coupling_weighted_logarithmic_mean_phonon_energy_meV": 8.6, "coupling_weighted_root_mean_square_phonon_energy_meV": 9.6, "lambda_times_mean_square_phonon_energy_meV2": 60, "phonon_energy_below_which_half_of_lambda_lies_meV": 8.7, "highest_phonon_energy_meV": 19}, "measured": ["Measured: superconducting temperature 0.85 K (C16)."], "structure": {"cell": {"a": 7.326, "c": 5.953}, "sites": [["Th", "8h", 0.1625, 0.6625, 0], ["Pd", "4a", 0, 0, 0.25]], "relaxed_in": "r²SCAN", "starting_structure": "a measured one from the Crystallography Open Database"}, "ground_state": {"method": "r²SCAN", "program": "dft", "energy_above_hull_meV_per_atom": 1, "magnetic_order": "none"}, "notes_on_the_results": {"notes": ["The values aren't for the structure given, but for the one to which it relaxes again in PBEsol without spin–orbit coupling, where its volume is 4.3% smaller.", "The anisotropic transition temperature is from equations that let the gap vary over the Fermi surface, and follow the density of states away from the Fermi level. At a quarter of that temperature, the middle 90% of the states at the Fermi level have gaps of 0.28 to 0.36 meV, a spread of 24% of their mean.", "With an eighth of the points on the mesh for the Fermi surface, λ comes out within 1%, and the transition within 0.1 K. The full mesh's density of states is within 3% of the converged one. The phonons' own mesh wasn't refined."]}, "run_times": {"this_property": ["PBEsol single point, 2 runs (6 atoms): 6 s (4×4×4 k-mesh) and 18 s (9×9×9 k-mesh) on 4 vCPUs (Intel Xeon).", "PBEsol relaxation (6 atoms, 256 k-points, 5 steps): 13 s on 4 vCPUs (Intel Xeon 6975P-C).", "PBEsol+SOC DFPT electron–phonon coupling with its ground state, Boltzmann resistivity and Eliashberg equations (6 atoms, 6×6×6 k-mesh, 2×2×2 q-mesh, 18×18×18 fine k- and q-mesh): 34 min on 60 vCPUs (Intel Xeon).", "Together these used 34 vCPU-hours."]}}